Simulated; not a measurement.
{"formula": "Mn5Ti3O16", "space_group": "Cm", "property": "effective masses", "method": {"name": "r²SCAN+U without spin–orbit coupling or phonons, as the bare bands' conductivity masses, averaged over each edge's carriers at 300 K", "program": "The DFT code and BoltzTraP2 26.3.1"}, "notes": ["A carrier's mass is the harmonic mean over directions.", "The distance to the next band is the least at one k-point, among the states within 0.1 eV of the edge.", "A density-of-states mass is that of one band with both spins which would hold as many carriers.", "The moments are held in their order, which a real crystal may have lost at 300 K. Another order, even of nearly the same energy, can halve or double a heavy mass.", "These masses can depend strongly on the U, and with the same U two codes differed by a quarter in one of our tests. Real carriers in such a crystal may hop as small polarons, which are left out.", "Coordinates of k are in the reciprocal axes of the conventional cell.", "The remaining notes are on the crystal's structure and ground state.", "In our tests on oxides, the gap in r²SCAN with a U missed measured ones by 0.5 eV on average, and was about as often too wide as too narrow.", "r²SCAN+U can choose the wrong magnetic order, or give one to a crystal that really has none."], "caution": "Some of these results are doubtful; see the notes after them.", "structure": {"cell": {"a": 10.016, "b": 5.795, "c": 8.722, "beta": 90.96}, "sites": [["Mn", "2a", 0, 0, 0], ["Mn", "2a", 0.1599, 0, 0.2735], ["Mn", "2a", 0.4955, 0, 0.7703], ["Mn", "4b", 0.4156, 0.2481, 0.4992], ["Ti", "2a", 0.6679, 0, 0.4927], ["Ti", "4b", 0.2501, 0.2502, 0.9955], ["O", "2a", 0.1579, 0, 0.8862], ["O", "2a", 0.3028, 0, 0.1362], ["O", "2a", 0.3522, 0, 0.6263], ["O", "2a", 0.4908, 0, 0.3889], ["O", "2a", 0.6554, 0, 0.892], ["O", "2a", 0.8349, 0, 0.1049], ["O", "2a", 0.8358, 0, 0.6048], ["O", "2a", 0.9964, 0, 0.3928], ["O", "4b", 0.0649, 0.284, 0.6319], ["O", "4b", 0.0869, 0.2114, 0.1319], ["O", "4b", 0.244, 0.2436, 0.3912], ["O", "4b", 0.415, 0.2435, 0.8907]], "relaxed_in": "r²SCAN+U (U = 1.7 eV on Mn and 1.4 eV on Ti)", "starting_structure": "a calculated one from the Alexandria database"}, "values": {"electron_mass_mₑ": 3.0, "electron_masses_by_direction_mₑ": {"at 2° from a": 1.7, "along b": 2.8, "at 2° from the normal to the ab plane": 16}, "electron_density_of_states_mass_mₑ": 3.2, "effective_density_of_conduction_states_at_300_K_per_cm3": 1.5e+20, "conduction_bottom_at": "zone-boundary point k = (0.5, 0.5, −0.5)", "distance_to_the_next_conduction_band_of_its_spin_eV": 0.17, "distance_to_the_conduction_bottom_of_the_other_spin_eV": 0.06, "hole_mass_mₑ": 10, "hole_masses_by_direction_mₑ": {"at 6° from c": 7.2, "along b": 11, "at 6° from the normal to the bc plane": 16}, "hole_density_of_states_mass_mₑ": 7.6, "effective_density_of_valence_states_at_300_K_per_cm3": 5.2e+20, "valence_top_at": "near k = (0, 0.25, 0)", "distance_to_the_next_valence_band_of_its_spin_eV": 0.02, "distance_to_the_valence_top_of_the_other_spin_eV": 0.06}, "ground_state": {"method": "r²SCAN+U", "program": "dft", "energy_above_hull_meV_per_atom": 86, "magnetic_order": "ferrimagnetic"}, "notes_on_the_results": {"on_the_method": {"known_error": "We have no test on magnets or on bands as narrow as its holes', whose masses depend strongly on the functional and the U, and whose real carriers often hop as small polarons."}}, "run_times": {"this_property": ["r²SCAN+U single point with band energies, 6 runs (24 atoms, 196 k-points, spin-polarised): from 37 s (bands at 1 k-point) to 3.1 min (bands at 269 k-points) on 16 vCPUs (AMD EPYC), summing to 13 min.", "BoltzTraP2, band interpolation and Boltzmann transport (24 atoms, 16 bands, 577 irreducible k-points): 10 s on 4 vCPUs (Intel Xeon).", "Together these used 3.4 vCPU-hours."]}}